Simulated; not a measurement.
{"formula": "MgZnTeSe", "space_group": "R3m", "property": "point defect", "of": {"defect": "Pm on Zn's site"}, "method": {"name": "HSE06 supercell at one k-point, with the atoms held where r²SCAN+rVV10 left them after a search in PBEsol, and corrected for its size, with the 4f electrons of Pm held in the core, as many as Pm³⁺ has", "program": "VASP 6.6.1, with our DFT code for the band gap and the permittivities, and pydefect 0.10.1 for the correction", "known_error": "This sort of defect wasn't checked systematically, but donors' levels deeper than 0.1 eV were 0.3 eV from measured ones on average, and anion vacancies' 0.5 eV; any level at which the 4f shell of Pm gains or loses an electron is missing, and so is any charge that needs one."}, "notes": ["Charges from +1 to −3 were calculated, in a supercell of 48 atoms whose images lie 11.3 Å apart. There, at one mean-value k-point, away from Γ, VASP relaxed 23 defect structures with PBEsol, and then, with r²SCAN+rVV10, the best at each charge that the defect held. A relaxation stops, often at its first step in the second functional, once it is predicted to gain under 4 meV more in the first or 8 meV in the second, and that gain is counted. One that runs out of steps may have up to 50 meV left. The size correction (after Kumagai and Oba) uses a static permittivity of 8.4.", "The 4f electrons of Pm are held in the core, so any band edge, level or trapping that they would bring is left out.", "This Pm has its usual valence at a charge of +1, so at −1 the last electrons may be trapped on the host's atoms beside it. Only the nearest neighbours are listed, so longer bonds may be left out.", "The remaining notes are on the crystal's structure and ground state.", "The gap in r²SCAN+rVV10 is typically 20 to 30% too narrow, by our tests.", "With spin–orbit coupling a gap in r²SCAN+rVV10 is usually too narrow, so it needn't be nearer the real one than the gap without."], "caution": "Some of these results are doubtful; see the notes after them.", "values": {"host_band_gap_eV": 2.54, "stable_charges": null, "transition_levels": [{"charges": "+1/-1", "above_valence_band_eV": null, "below_conduction_band_eV": null}]}, "structure": {"cell": {"a": 4.263, "c": 20.817}, "sites": [["Mg", "3a", 0, 0, 0], ["Zn", "3a", 0, 0, 0.4881], ["Te", "3a", 0, 0, 0.8654], ["Se", "3a", 0, 0, 0.37]], "relaxed_in": "r²SCAN+rVV10", "starting_structure": "a calculated one, made by putting other elements into a structure from the Materials Project or the Crystallography Open Database and relaxing it with the learned potential PET-OMat"}, "ground_state": {"method": "r²SCAN+rVV10", "program": "our DFT code", "energy_above_hull_meV_per_atom": 38, "magnetic_order": "none"}, "notes_on_the_results": {"notes": ["VASP then ran HSE06 on six of the defect's structures and on the perfect cell, with the atoms held. Those are the states that were stable in r²SCAN or might become so, and the hybrid hasn't tested any other charge. The valence-band top is the perfect cell's highest level, moved by r²SCAN's step from its k-point to the true top, and the gap of 2.5 eV is HSE06's by our DFT code. These values leave out spin–orbit coupling, which narrows the ground state's gap by 0.25 eV.", "As the Fermi level rises through the gap, the defect's charge seems to go from +1 to −1. (+1/−1) isn't settled: at a charge of 0, the study in r²SCAN, with self-interaction taken out, traps its electron, and the hybrid binds it less than that study does, and by under 0.6 eV if at all, on a structure from that study. Whatever that state's energy, the charges +1 and −1 cross 2.21 eV above the valence-band top and 0.32 eV below the conduction-band bottom, so the donor level is at least that deep. The charge of −1 may not be stable at all, since the state at a charge of 0 may lie lower.", "Counting from the valence-band top, the study from r²SCAN+rVV10's energies, in the same gap, has (+1/−1) at 2.12 eV.", "At a charge of +1, it has 1 Se at 2.76 Å and 3 Te at 2.97 Å, where Zn had 1 Se at 2.46 Å and 3 Te at 2.63 Å. At a charge of −1, it has 1 Se at 2.79 Å, 1 Zn at 2.91 Å and 3 Te at 2.97 to 3.07 Å, where Zn had 1 Se at 2.46 Å and 3 Te at 2.63 Å, and lies 0.3 Å off the site, and one Zn atom has moved 1.6 Å towards the defect's site.", "These further numbers aren't settled. A state at a charge of 0 isn't counted, since a carrier is bound less than in r²SCAN with its self-interaction taken out. If it is counted, then by HSE06's own states, at +1, 0, −1, −2 and −3, the metastable (+1/0) lies 0.12 eV below the conduction-band bottom.", "HSE06 often makes so wide a gap too narrow, by a few tenths of an eV or, in the widest, by over 2 eV, so levels may lie further from one edge or both than is given, and one just inside the true gap may be missed."]}, "run_times": {"this_property": ["Our DFT code, r²SCAN single point, 2 runs (4 atoms): 8 s (108 k-points) and 24 s (392 k-points) on 4 vCPUs.", "Our DFT code, r²SCAN single point with band energies, 2 runs (4 atoms, 108 k-points): 4 s (bands at 3 k-points) and 12 s (bands at 68 k-points) on 4 vCPUs (Intel Xeon).", "Our DFT code, HSE06 single point (4 atoms, 108 k-points): 14 s on 16 vCPUs (AMD EPYC).", "Our DFT code, r²SCAN single point with band energies (4 atoms, 196 k-points, bands at 4 k-points): 7 s on 4 vCPUs (AMD EPYC).", "Our DFT code, r²SCAN DFPT Γ-point phonons, permittivity and Born charges with their ground state (4 atoms, 196 k-points, further k-points of its own for the field's response): 57 s on 4 vCPUs (AMD EPYC).", "pydefect, finite-size charge corrections, 34 runs: 2 to 4 s each on 4 vCPUs, summing to 99 s.", "Its runs, timed or not, include those on the perfect crystal, and the semilocal search for the defect's structures."]}}